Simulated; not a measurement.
{"material": "amorphous SiO₂/largely crystalline HfO₂ with an oxide layer of 50% Ge and 50% Sr", "family": "dipole layers between amorphous silica and largely crystalline hafnia", "design": {"dopant": "Ge", "codopant": "Sr", "share": 50}, "added_cations_1e14_per_cm2": {"Ge": 3.63, "Sr": 3.63}, "method": "Learned potentials made this structure. NEP89 quenched the two films, and PET-MAD relaxed them, and then, with every mass set to 25 u, melted the middle of the stack at 5000 K, held it at 3200 K for 4.5 ps, cooled it to 1400 K in 9 ps and then to 100 K, and relaxed it. r²SCAN at 500 eV (PAW, Γ point, dipole correction) then relaxed it for up to 12 steps, towards 0.12 eV/Å. Atoms tagged 0 stayed where the potentials put them, and those tagged 2 moved as one body. The undoped stacks' and crystalline oxides' values were calculated beforehand in the DFT code, with the same PAW files. A threshold shift is the vacuum step of a blank, which is the same stack with a layer of HfO₂, less this stack's.", "check_against_measurements": "This method missed its check: for six elements, differences between mean shifts were 0.32 V off, where 0.25 was allowed and predicting no change gives 0.44. That supports a large change's direction, and not its size. The other quantities are unchecked. No measured shift was compared for Ge. Measured with Sr alone, in other stacks: the most negative of five caps of unknown dose (Kirsch et al., Applied Physics Letters, 2008), whose shifts were 0.25 to 0.6 V in size (Sivasubramani et al., VLSI Symposium 2007).", "limits": "There is no silicon channel, gate metal or fixed charge, and the layer was put at the interface by hand. The potentials have no explicit long-range electrostatics. PET-MAD's energies favour large dipoles more than r²SCAN's do, so it probably exaggerates differences between layers. The slab's free faces can set its gap. The melt's height is fixed by an assumed volume for each oxide, which the added thickness mostly repeats.", "note": "This is one small glass. Its step scatters from glass to glass by 0.6 to 1.2 V, depending on the layer, so only the mean of many is a prediction. A state's shares are as the DFT code divides it among the atoms, and another division would give other shares.", "zero_of_the_shifts": "The blank only adds HfO₂ to HfO₂, which should shift nothing, yet its vacuum step lies 0.26 ± 0.05 V from that of the stack with no layer, for an unknown cause. So the zero of these shifts is unsure by about that much, and those from the blank were mostly more negative than the measured ones.", "threshold_shift_of_all_cells_V": {"mean": -0.64, "standard_error": 0.074, "cells": 128, "mean_from_the_stack_with_no_layer": -0.375}, "r2SCAN": {"vacuum_step_hafnia_less_silica_eV": -0.09, "slab_gap_eV": 4.048, "highest_filled_state_shares": {"O": 0.94, "Si": 0.0, "Hf": 0.05, "Ge": 0.0, "Sr": 0.0}, "lowest_empty_state_shares": {"O": 0.69, "Si": 0.13, "Hf": 0.04, "Ge": 0.1, "Sr": 0.05}, "threshold_shift_V": -0.926, "largest_force_left_eV_per_angstrom": 0.115, "dopants": {"Ge": {"effective_coordination_number": 4.09, "oxygen_bond_angstrom": 1.773, "share_of_its_oxygens_on_Si": 0.13, "share_of_its_oxygens_on_Hf": 0.67}, "Sr": {"effective_coordination_number": 5.64, "oxygen_bond_angstrom": 2.555, "share_of_its_oxygens_on_Si": 0.43, "share_of_its_oxygens_on_Hf": 0.52}}, "Si_O_Si_bridges": 45, "oxygens_on_one_Si": 6, "O_O_bonds": 0}, "structure_from_the_learned_potentials": {"cell_angstrom": [10.5, 10.5, 29.0], "elements": "O Si O O O Si Si Si Si O O Si O O O O Si O O O O O O Si O Si O O O O O Si O O O O Si O O Si O O Si O Si Si O O O Si Si Si Si O Si Si O Si O O O Si Si O O O O O O O O O O Hf O O O Hf Hf Hf O O O Hf O O O O Hf Hf Hf Hf O Hf Hf O O O O O Hf Hf O O O Hf Hf Hf O O O O O O O Hf O O O O O O O Hf O O Hf Hf Hf O O Hf O O O O Hf O O O O O O Hf O Ge O Sr O O O O O Sr O Ge Sr Sr Ge O O Ge O O", "tags": "10011101111111000001100011010111011110101011100001010001110100000111000122221112212121111111212211222121222122221112111221121212211122112211221211111111111111111111", "positions_angstrom": [[4.294, 9.62, 11.89], [4.524, 10.298, 5.753], [1.972, 4.996, 6.299], [3.238, 0.047, 9.708], [10.19, 3.78, 10.72], [0.373, 2.392, 15.71], [3.104, 3.962, 6.869], [0.297, 5.29, 11.0], [5.676, 9.216, 11.154], [0.834, 8.413, 10.372], [9.803, 6.407, 10.354], [0.549, 9.024, 11.882], [0.528, 3.998, 14.984], [7.593, 3.556, 10.67], [4.598, 0.019, 7.391], [3.506, 0.895, 5.09], [0.924, 6.164, 6.764], [7.426, 4.479, 6.146], [9.435, 8.549, 8.463], [0.37, 5.426, 12.653], [6.906, 10.185, 11.551], [1.912, 10.171, 6.695], [0.801, 6.593, 8.333], [9.848, 1.529, 6.097], [1.776, 5.402, 10.401], [3.252, 3.078, 12.311], [3.828, 8.836, 5.529], [8.72, 1.543, 11.819], [4.62, 3.964, 6.202], [3.532, 1.527, 12.02], [4.302, 6.194, 10.194], [10.435, 7.545, 9.333], [3.237, 8.404, 8.047], [4.134, 3.657, 13.572], [3.65, 3.772, 10.904], [9.488, 2.191, 16.511], [3.143, 0.129, 11.333], [7.57, 10.186, 7.346], [6.536, 4.88, 14.801], [2.565, 8.672, 6.573], [9.502, 9.564, 11.812], [9.697, 3.078, 6.504], [8.919, 3.1, 11.485], [5.739, 5.299, 12.241], [5.718, 6.302, 10.989], [2.15, 1.126, 5.973], [9.974, 0.565, 7.41], [9.91, 5.659, 6.38], [6.497, 2.114, 6.733], [3.256, 4.98, 9.901], [7.138, 0.727, 6.163], [8.435, 0.084, 11.211], [8.919, 4.444, 6.852], [8.658, 4.427, 8.47], [4.135, 9.626, 8.676], [7.325, 4.531, 9.373], [5.429, 9.172, 9.54], [0.382, 3.933, 13.367], [6.092, 4.233, 8.348], [1.68, 10.247, 11.92], [2.488, 2.455, 6.869], [8.942, 10.105, 8.228], [6.124, 3.7, 6.805], [1.508, 7.546, 6.09], [8.492, 1.073, 5.318], [6.943, 5.965, 9.992], [8.635, 0.282, 9.635], [0.716, 8.259, 13.256], [3.309, 4.565, 8.334], [6.03, 0.002, 5.217], [0.724, 1.404, 5.24], [1.672, 3.226, 12.688], [3.612, 2.692, 22.092], [5.362, 3.809, 22.374], [0.116, 5.219, 21.892], [5.356, 5.18, 23.842], [3.553, 3.497, 18.473], [6.944, 0.026, 19.807], [6.942, 5.629, 19.813], [7.115, 1.226, 23.483], [7.113, 10.469, 21.901], [10.22, 1.769, 19.123], [1.861, 10.429, 23.855], [5.45, 2.62, 18.732], [7.11, 7.943, 22.084], [2.927, 6.103, 17.821], [1.919, 9.172, 20.194], [2.17, 1.019, 19.48], [1.749, 7.849, 18.387], [3.799, 10.193, 19.605], [0.002, 5.51, 19.777], [1.576, 2.763, 18.735], [3.601, 5.22, 21.892], [8.808, 3.163, 18.223], [8.866, 3.807, 22.376], [8.859, 5.182, 23.843], [3.589, 8.722, 18.156], [5.346, 4.028, 20.282], [8.868, 10.43, 23.853], [5.363, 10.43, 23.856], [5.36, 9.06, 22.383], [3.575, 5.336, 19.683], [3.609, 10.468, 21.899], [2.061, 7.929, 16.177], [0.115, 2.692, 22.094], [3.606, 6.471, 23.477], [1.863, 3.81, 22.38], [0.298, 0.002, 19.789], [0.114, 10.47, 21.895], [0.109, 7.944, 22.087], [5.366, 2.372, 23.903], [1.855, 7.623, 23.907], [8.789, 6.759, 20.018], [5.192, 6.491, 19.755], [5.453, 9.217, 20.279], [3.614, 1.223, 23.483], [6.861, 4.166, 18.326], [8.385, 4.42, 16.447], [5.159, 5.587, 16.897], [1.865, 2.372, 23.91], [5.36, 7.62, 23.905], [7.454, 6.584, 17.886], [8.826, 4.131, 20.149], [7.108, 6.473, 23.472], [0.157, 9.28, 18.217], [7.105, 5.218, 21.888], [4.021, 7.275, 16.498], [8.861, 9.06, 22.379], [0.115, 1.221, 23.483], [1.768, 4.038, 20.287], [8.645, 8.356, 16.174], [8.902, 8.042, 18.412], [7.117, 2.693, 22.089], [8.856, 7.622, 23.904], [6.742, 0.274, 15.706], [4.756, 0.637, 17.923], [1.858, 9.06, 22.38], [3.608, 7.943, 22.093], [7.411, 1.708, 18.756], [1.794, 6.541, 19.974], [1.859, 5.18, 23.854], [8.864, 2.373, 23.91], [8.865, 9.551, 20.149], [0.108, 6.474, 23.477], [3.859, 0.654, 15.09], [7.092, 9.144, 16.352], [7.275, 9.389, 18.114], [3.416, 3.924, 16.054], [6.032, 7.738, 11.63], [5.648, 8.293, 15.945], [5.545, 2.597, 16.488], [9.291, 3.521, 13.053], [10.468, 6.768, 18.006], [0.023, 6.872, 15.241], [3.906, 6.202, 14.619], [5.093, 0.891, 16.2], [7.692, 2.586, 14.886], [1.873, 10.027, 14.666], [6.874, 5.277, 16.734], [0.13, 4.172, 18.25], [0.431, 1.411, 14.482], [5.109, 5.207, 13.854], [1.649, 2.374, 16.715], [5.26, 1.246, 20.179]]}, "structure_after_r2SCAN": {"cell_angstrom": [10.5, 10.5, 29.0], "elements": "O Si O O O Si Si Si Si O O Si O O O O Si O O O O O O Si O Si O O O O O Si O O O O Si O O Si O O Si O Si Si O O O Si Si Si Si O Si Si O Si O O O Si Si O O O O O O O O O O Hf O O O Hf Hf Hf O O O Hf O O O O Hf Hf Hf Hf O Hf Hf O O O O O Hf Hf O O O Hf Hf Hf O O O O O O O Hf O O O O O O O Hf O O Hf Hf Hf O O Hf O O O O Hf O O O O O O Hf O Ge O Sr O O O O O Sr O Ge Sr Sr Ge O O Ge O O", "tags": "10011101111111000001100011010111011110101011100001010001110100000111000122221112212121111111212211222121222122221112111221121212211122112211221211111111111111111111", "positions_angstrom": [[4.284, 9.581, 11.857], [4.524, 10.298, 5.753], [1.972, 4.996, 6.299], [3.208, 0.018, 9.686], [10.185, 3.788, 10.69], [0.328, 2.234, 15.545], [3.104, 3.962, 6.869], [0.315, 5.285, 11.011], [5.678, 9.213, 11.143], [0.838, 8.439, 10.345], [9.825, 6.419, 10.376], [0.55, 9.032, 11.862], [0.557, 3.878, 14.94], [7.582, 3.582, 10.661], [4.598, 0.019, 7.391], [3.506, 0.895, 5.09], [0.924, 6.164, 6.764], [7.426, 4.479, 6.146], [9.435, 8.549, 8.463], [0.397, 5.353, 12.661], [6.902, 10.192, 11.533], [1.912, 10.171, 6.695], [0.801, 6.593, 8.333], [9.848, 1.529, 6.097], [1.786, 5.422, 10.395], [3.282, 3.039, 12.227], [3.828, 8.836, 5.529], [8.676, 1.563, 11.788], [4.62, 3.964, 6.202], [3.578, 1.511, 11.896], [4.306, 6.234, 10.148], [10.441, 7.549, 9.338], [3.237, 8.404, 8.047], [4.18, 3.554, 13.487], [3.68, 3.788, 10.852], [9.45, 1.939, 16.319], [3.136, 0.094, 11.315], [7.57, 10.186, 7.346], [6.557, 4.753, 14.654], [2.565, 8.672, 6.573], [9.507, 9.587, 11.786], [9.697, 3.078, 6.504], [8.912, 3.116, 11.46], [5.731, 5.278, 12.159], [5.723, 6.319, 10.951], [2.15, 1.126, 5.973], [9.974, 0.565, 7.41], [9.91, 5.659, 6.38], [6.497, 2.114, 6.733], [3.265, 5.008, 9.89], [7.138, 0.727, 6.163], [8.428, 0.094, 11.195], [8.919, 4.444, 6.852], [8.658, 4.427, 8.47], [4.135, 9.626, 8.676], [7.322, 4.549, 9.365], [5.437, 9.179, 9.524], [0.404, 3.82, 13.323], [6.092, 4.233, 8.348], [1.682, 10.24, 11.916], [2.488, 2.455, 6.869], [8.942, 10.105, 8.228], [6.124, 3.7, 6.805], [1.508, 7.546, 6.09], [8.492, 1.073, 5.318], [6.954, 5.998, 9.947], [8.633, 0.296, 9.621], [0.692, 8.211, 13.199], [3.309, 4.565, 8.334], [6.03, 0.002, 5.217], [0.724, 1.404, 5.24], [1.704, 3.194, 12.591], [3.538, 2.372, 21.918], [5.288, 3.489, 22.199], [0.041, 4.899, 21.717], [5.281, 4.86, 23.668], [3.482, 3.235, 18.293], [6.868, -0.252, 19.643], [6.878, 5.339, 19.657], [7.04, 0.906, 23.308], [7.038, 10.149, 21.726], [10.152, 1.486, 18.946], [1.787, 10.11, 23.68], [5.384, 2.347, 18.541], [7.035, 7.623, 21.909], [2.876, 5.852, 17.668], [1.841, 8.879, 20.021], [2.086, 0.734, 19.319], [1.684, 7.572, 18.245], [3.727, 9.929, 19.44], [-0.061, 5.222, 19.612], [1.513, 2.472, 18.568], [3.526, 4.9, 21.717], [8.744, 2.875, 18.062], [8.791, 3.488, 22.202], [8.784, 4.862, 23.669], [3.529, 8.47, 17.998], [5.286, 3.724, 20.107], [8.793, 10.11, 23.678], [5.288, 10.11, 23.682], [5.285, 8.74, 22.209], [3.505, 5.042, 19.525], [3.535, 10.148, 21.725], [2.001, 7.696, 16.055], [0.04, 2.373, 21.919], [3.531, 6.151, 23.302], [1.788, 3.49, 22.205], [0.228, -0.278, 19.623], [0.04, 10.15, 21.721], [0.034, 7.624, 21.912], [5.292, 2.053, 23.728], [1.78, 7.303, 23.732], [8.729, 6.473, 19.866], [5.122, 6.191, 19.595], [5.38, 8.939, 20.096], [3.539, 0.903, 23.308], [6.786, 3.903, 18.15], [8.33, 4.142, 16.307], [5.11, 5.355, 16.711], [1.791, 2.052, 23.736], [5.286, 7.3, 23.73], [7.396, 6.333, 17.729], [8.754, 3.838, 19.963], [7.033, 6.153, 23.298], [0.092, 9.02, 18.043], [7.031, 4.899, 21.713], [3.98, 7.068, 16.383], [8.786, 8.741, 22.205], [0.04, 0.901, 23.309], [1.7, 3.729, 20.117], [8.6, 8.139, 16.009], [8.838, 7.78, 18.271], [7.042, 2.374, 21.915], [8.781, 7.302, 23.729], [6.698, 0.059, 15.542], [4.65, 0.39, 17.713], [1.784, 8.741, 22.206], [3.533, 7.623, 21.918], [7.335, 1.432, 18.58], [1.727, 6.244, 19.821], [1.785, 4.861, 23.679], [8.789, 2.053, 23.735], [8.795, 9.253, 19.974], [0.034, 6.154, 23.302], [3.837, 0.428, 14.839], [7.049, 8.927, 16.18], [7.209, 9.135, 17.944], [3.335, 3.746, 15.92], [6.06, 7.739, 11.61], [5.595, 8.093, 15.787], [5.471, 2.372, 16.298], [9.285, 3.514, 13.021], [10.404, 6.505, 17.859], [-0.04, 6.702, 15.121], [3.853, 6.084, 14.468], [5.027, 0.664, 15.999], [7.614, 2.382, 14.733], [1.753, 9.904, 14.751], [6.832, 5.04, 16.582], [0.08, 3.888, 18.078], [0.399, 1.391, 14.21], [5.105, 5.118, 13.769], [1.607, 2.064, 16.534], [5.183, 0.958, 19.982]]}, "run_times": ["melt and quench of 2 cells with the learned potential PET-MAD, 64 runs (164 atoms): 3,518 to 6,139 s each on 4 vCPUs (AMD EPYC).", "r²SCAN relaxation, 128 runs (164 atoms): 112 to 991 s each on 16 vCPUs (AMD EPYC, Intel Xeon).", "HSE06 single point, 4 runs (164 atoms): 433 to 729 s each on 16 vCPUs (AMD EPYC, Intel Xeon)."]}